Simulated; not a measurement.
{"formula": "Hf3Nb2Sn3", "space_group": "P6_3/mcm", "property": "electric field gradients and quadrupole couplings", "method": {"name": "r²SCAN", "program": "dft", "known_error": "In our tests on 74 crystals, 83 quadrupole couplings of various elements lay typically 10% from the measured ones, and within 25% four times in five, though small ones can be far off."}, "notes": ["The gradients are for atoms at rest. Vzz is the tensor's principal value of largest size. A coupling is the size of eQVzz/h, for the isotope's tabulated quadrupole moment Q (Stone, IAEA, INDC(NDS)-0833, 2021).", "Spin–orbit coupling is left out, which can move the gradients at and beside Hf and Sn. In our tests it moved some heavy elements' by next to nothing, and Bi's in Bi₂Se₃ by over half."], "caution": "Some of these results are doubtful; see the notes after them.", "values": {"sites": {"Hf": {"Vzz_1e21_V_per_m2": -8.49, "asymmetry": 0.72, "isotope": "177Hf", "quadrupole_coupling_size_MHz": 692, "highest_NQR_line_MHz": 140}, "Nb": {"Vzz_1e21_V_per_m2": -6.87, "asymmetry": 0.0, "Vzz_axis": "along c (towards a neighbouring Nb)", "isotope": "93Nb", "quadrupole_coupling_size_MHz": 53.2, "highest_NQR_line_MHz": 8.86}, "Sn": {"Vzz_1e21_V_per_m2": 10.5, "asymmetry": 0.83}}}, "structure": {"cell": {"a": 8.31, "c": 5.573}, "sites": [["Hf", "6g", 0.2448, 0, 0.25], ["Nb", "4d", "1/3", "2/3", 0], ["Sn", "6g", 0.6043, 0, 0.25]], "relaxed_in": "r²SCAN", "starting_structure": "a guess, made by putting other elements into another crystal's structure, and relaxing or resizing it with learned potentials"}, "ground_state": {"method": "r²SCAN", "program": "dft", "energy_above_hull_meV_per_atom": 0, "magnetic_order": "none"}, "notes_on_the_results": {"notes": ["By Löwdin's projections, Nb's d orbitals hold 4.46 electrons, and dxy + dx²−y² − (dxz + dyz)/2 − dz² is −0.08, with z along the axis of Vzz. These counts move charge from anions to cations, so they compare only between sites with like neighbours, and to about 0.03 electron. A positive imbalance makes Vzz more positive, but uneven p orbitals, which aren't counted, often outweigh it.", "At Hf and Sn, a coarser mesh of k-points may change the gradient by up to a quarter, or by 0.04 × 10²¹ V/m² where it is small.", "Where the asymmetry is near 1, Vzz's sign and axis say little."]}, "run_times": {"this_property": ["r²SCAN single point with electric field gradients (16 atoms, 768 k-points): 20 s on 16 vCPUs (AMD EPYC).", "r²SCAN single point with electric field gradients (16 atoms, 324 k-points): 48 s on 4 vCPUs (Intel Xeon).", "r²SCAN single point (16 atoms, 324 k-points): 75 s on 4 vCPUs (Intel Xeon).", "Together these used 14 vCPU-minutes."]}}